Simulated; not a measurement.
{"formula": "Sr3Zn2In9", "space_group": "Immm", "property": "optical response and colour of a metal", "method": {"name": "r²SCAN", "program": "dft", "known_error": "In our tests on 21 metals, its reflectance near 633 nm missed the measured one by 4 percentage points in the median, but by 19 to 28 in copper, TiN and AuAl₂, and in an earlier test by 38 in VN."}, "notes": ["The spectrum is that of independent particles, without local fields or spin–orbit coupling. The free electrons' damping isn't calculated, but taken as 0.1 eV. The transitions between bands are smeared by 0.1 eV, and their lifetimes, which would smooth peaks and dips, are left out.", "A reflectance is a flat surface's at normal incidence, and the colour is that of its mirror reflection in daylight. They and ε are means over polarisations. The film is free-standing and has that mean ε, and the sunlight is AM1.5G. The sphere is far smaller than the wavelength, and a value for a range is a mean over photon energy.", "The lowest plasmon is taken as the first energy at which ε₁ rises through zero with an ε₂ under 2, or under 5 if that zero is sharp. The strongest peak of energy loss can lie far higher. Over 8 eV ε₁ often grazes zero, so the plasmon can be many eV wide, and another zero could have counted. Its energy hasn't been tested against measurement."], "structure": {"cell": {"a": 4.876, "b": 10.948, "c": 13.921}, "sites": [["Sr", "2a", 0, 0, 0], ["Sr", "4i", 0, 0, 0.3089], ["Zn", "4h", 0, 0.1908, 0.5], ["In", "2d", 0.5, 0, 0.5], ["In", "8l", 0, 0.2824, 0.1426], ["In", "8l", 0, 0.3664, 0.3502]], "relaxed_in": "r²SCAN", "starting_structure": "a calculated one from the Alexandria database"}, "values": {"unscreened_plasma_energy_of_free_electrons_eV": 4.08, "least_unscreened_plasma_energy_over_polarisations_eV": 3.87, "polarisation_of_plasmon_and_onset": "none, as they are those of the mean ε", "lowest_plasmon_eV": 11.05, "interband_onset_eV": null, "reflectance_percent": {"450 nm": 68, "550 nm": 65, "633 nm": 65, "650 nm": 65}, "permittivity_at_633_nm": {"ε1": -9.6, "ε2": 25}, "interband_ε2": {"0.5 eV": 99, "0.75 eV": 56, "1 eV": 40, "1.25 eV": 35, "1.5 eV": 30, "2 eV": 25, "3 eV": 13, "5 eV": 3.4}, "plasmonic_quality_−ε1/ε2_at_633_nm": 0.38, "colour_CIELAB": {"L*": 85, "a*": 0, "b*": -2, "C*": 2}, "sunlight_absorbed_by_an_opaque_piece_percent": 32, "daylight_through_a_10_nm_film_percent": 17, "width_of_hyperbolic_range_eV": 0.0, "absorption_of_a_small_sphere_in_water_um2_per_um3": {"400 to 700 nm": 12, "700 to 1350 nm": 4.1}, "mean_interband_ε2_from_800_to_2500_nm": 47}, "ground_state": {"method": "r²SCAN", "program": "dft", "energy_above_hull_meV_per_atom": 53, "magnetic_order": "none"}, "notes_on_the_results": {"notes": ["The free electrons' plasma energy is 4.08 eV (4.3 along a, 3.9 along b and 4.1 along c). With the transitions between bands, the lowest plasmon lies at 11.05 eV, where the mean ε₁ rises through zero and ε₂, with the free electrons' part, is 0.27.", "The mean ε₂ of the transitions between bands is already over 1 at 0.3 eV, the lowest energy that is looked at, so no onset is given. A clear window, in which it stays under 1 just above the plasmon, is looked for only where the plasmon lies under 5 eV.", "At 633 nm, depending on the polarisation, it reflects 64% along a, 63% along b and 68% along c, a contrast of 6 points by the unrounded values.", "The absorption of a small sphere of it in water has no strong, clear peak between 0.5 and 5 eV, but rises to 135 μm² per μm³ by 5 eV. The sphere's plasmon needs ε₁ near −3.5 and a small ε₂.", "From 1.01 eV to 1.24 eV, ε₁ is negative for one polarisation and positive for another. But to count as hyperbolic it has to be larger in size than ε₂ in both, and no such range is 0.05 eV wide. Within that stretch it comes nearest at 1.12 eV, where ε is −18 + 31i along a, −26 + 44i along b and 6.5 + 40i along c."]}, "run_times": {"this_property": ["r²SCAN single point with independent-particle optics (14 atoms, 160 k-points, 80-point k-mesh for the optics, 204 bands, k·p interpolation between the k-points): 3.9 min on 4 vCPUs (AMD EPYC)."]}}